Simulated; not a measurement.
{"formula": "La5YCo3", "space_group": "C2/m", "property": "magnetic ground state among collinear orders", "method": {"name": "r²SCAN", "program": "dft", "known_error": "On metals of V to Ni other than oxides and halides in our tests, it told rightly whether a magnet has a net moment or is an antiferromagnet in 82 of 96, made strong magnets' net moments 14% too large on average, and gave moments to 13 of 22 that have no magnetic order. Its competing phases and elements may have used any of our builds. Put on one zero, their energies agreed within 0.13 meV per atom in nine of ten, but about one magnetic run in fifty ended in another state."}, "notes": ["r²SCAN puts the magnetic metals Cr, Fe and Co too low in energy beside many of their compounds, so one that has been made can seem unstable, most of all where that element is among its competing phases."], "values": {"magnetic_order": "none", "kind_of_order_is_decided_in_this_method": true, "net_moment_μB_per_formula_unit": 0.0}, "structure": {"cell": {"a": 12.416, "b": 9.364, "c": 10.178, "beta": 115.5}, "sites": [["La", "4g", 0, 0.3099, 0], ["La", "4i", 0.1056, 0, 0.287], ["La", "4i", 0.4392, 0, 0.6246], ["La", "8j", 0.1657, 0.1863, 0.6724], ["Y", "4i", 0.233, 0, 0.039], ["Co", "2a", 0, 0, 0], ["Co", "2c", 0, 0, 0.5], ["Co", "4i", 0.3321, 0, 0.8364], ["Co", "4i", 0.3361, 0, 0.3352]], "relaxed_in": "r²SCAN", "starting_structure": "a calculated one from the Alexandria database"}, "ground_state": {"method": "r²SCAN", "program": "dft", "energy_above_hull_meV_per_atom": 101}, "notes_on_the_results": {"notes": ["No lower state came from starting with parallel spins."]}}